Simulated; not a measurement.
{"formula": "LaMgAu4In2", "space_group": "R-3m", "property": "Bader charges", "method": {"name": "r²SCAN, with Bader's analysis of the density", "program": "our DFT code", "known_error": "In our tests on over 100 crystals, our DFT code's and VASP's mean charges of an element differed by 0.01 e in the median, and by about 0.3 e at most, in perchlorates, where our DFT code's match a calculation with all the electrons."}, "notes": ["Sites are numbered by element in the order of the structure's list, and are given only where an element's atoms differ by 0.05 e or more.", "A Bader charge is not an oxidation state: in a salt it's usually smaller, and in an alloy it also counts how the atoms share the space.", "Our own script averages the atoms' charges, and gives any maximum of the density on a bond between two like atoms of a non-metal or metalloid to those atoms.", "Electrons between the atoms, as in an electride, count as an atom's unless the density has a maximum there.", "The values leave out spin–orbit coupling."], "structure": {"cell": {"a": 4.674, "c": 27.23}, "sites": [["La", "3a", 0, 0, 0], ["Mg", "3b", 0, 0, 0.5], ["Au", "6c", 0, 0, 0.1365], ["Au", "6c", 0, 0, 0.3947], ["In", "6c", 0, 0, 0.2431]], "relaxed_in": "r²SCAN", "starting_structure": "a calculated one from the Alexandria database"}, "values": {"mean_charges_e": {"La": 1.68, "Mg": 1.63, "Au": -1.09, "In": 0.53}, "charges_of_unlike_sites_e": {"Au1": -1.03, "Au2": -1.15}, "mean_basin_volumes_Å3": {"La": 22.0, "Mg": 5.7, "Au": 26.4, "In": 19.2}}, "ground_state": {"method": "r²SCAN", "program": "our DFT code", "energy_above_hull_meV_per_atom": 23, "magnetic_order": "none"}, "run_times": {"this_property": ["Our DFT code, r²SCAN single point with Bader charges (8 atoms, 578 k-points): 27 s on 4 vCPUs (AMD EPYC)."]}}